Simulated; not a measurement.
{"molecule": "Bi(NH2)3", "what": "The cross section and rate for the ionisation of triamidobismuth by electrons, with its polarisability, in the gas", "formula": "H6BiN3", "ligands": {"NH2": "amido"}, "about": "Each species is calculated as one molecule in vacuum, in its lowest form found. Molecules are chosen to fill series, and some have never been made.", "series": ["The ions of M(NH2)3, in the gas", "The ions of BiX3, in the gas", "The ions of Bi(NH2)ₙ, in the gas"], "method": {"structure": "The lowest form found of the neutral, a singlet, from starts that the learned potential OrbMol-v2 proposed. It was relaxed in ωB97X-D3(BJ), in PySCF.", "cross_section": "The binary-encounter-Bethe (BEB) model of Kim and Rudd (Phys. Rev. A 50, 3954), a formula with no fitted constant, on the binding and kinetic energies of Hartree–Fock orbitals from PySCF 2.15.1. Those are in def2-TZVP. The level with the largest share (94%) of the orbital that ωB97X-D3(BJ)'s ion lacks is moved to ωB97M-V's vertical ionisation energy, as is any that lies above that, and the others keep Hartree–Fock's energies, which are often too deep. The rates depend strongly on those levels, so they're rougher than the peak. It's the total over all the ions that a collision gives, but leaves out excitation followed by autoionisation. Orbitals of like energies are listed together. Atoms beyond Ne have that basis uncontracted, and SBKJC core potentials, after Huo and Kim (Chem. Phys. Lett. 319, 576). Ionisation from those cores is left out.", "on_G₀W₀'s_levels": "The same sum, on ωB97X-D3(BJ)'s orbitals in that basis, with their binding energies from PySCF's G₀W₀ (density-fitted, by analytic continuation), and with no level moved. Each estimates a band of the photoelectron spectrum, without spin–orbit coupling, though beyond about 20 eV a real band often breaks up into satellites. Levels that DFT puts deeper than 40 eV only keep DFT's energies, and are marked so. A level's make-up is Löwdin's, in the free atoms' orbitals.", "dipole_and_polarisability": "ωB97M-V without its VV10 term, in PySCF, with all electrons in x2c-TZVPPall and diffuse functions. The polarisability is the electronic part alone, from the dipole in small static fields."}, "checks_against_measurements": ["On 13 measured peak cross sections of main-group molecules (etchants, CO2 and halides of Si, Ga, Ge and Sn), BEB on Hartree–Fock's levels is off by a mean of 1.54 Å² (20.6%), and it misses the limits that were set beforehand (20% in values, 50% in their differences, and 85% of those with the right sign). Its mean signed error is -9.8%, and its largest is 3.71 Å². Its differences between related molecules are 38% off, and 10 of the 11 that are clearly not zero have the right sign. On those 13, BEB on G₀W₀'s levels is off by 22.7%, and misses the limits too. On 7 more (alcohols, oxides of nitrogen and C2H2), which are too few to judge, the two are off by 12.5% and 20.6%, or 16.1% and 19.5% with a rough value for SiMe4.", "The rates, and the cross sections away from the peak, aren't checked.", "On 240 measured photoelectron bands up to 20 eV, of 50 small closed-shell molecules with no metal (matched in order), G₀W₀ is off by a mean of 0.24 eV (1.6%) and at most 1.0 eV, which passes the limit of 3% that was set beforehand. On 58 measured first bands of closed shells, many with heavy atoms, G₀W₀ is off by a mean of 0.15 eV (1.3%) and at most 0.5 eV, which passes the limit of 3% that was set beforehand. Radicals' aren't checked.", "On 16 measured polarisabilities (of hydrides, halides, three metallocenes and OsO4), ωB97M-V is off by a mean of 0.31 Å³ (3.6%), which passes the limit of 6% that was set beforehand, as do its trends. It had no case like this one, so this counts as unchecked."], "vertical_ionisation_energy_eV": {"ωB97M-V": 8.51, "PBE0-D3(BJ)": 8.2, "r²SCAN-D4": 7.98, "B2GP-PLYP-D3(BJ)": 8.39, "CCSD(T)": 8.49}, "Hartree–Fock_orbitals_[binding_eV,kinetic_eV,electrons]": [[9.1, 32.6, 2, "moved to the ionisation energy"], [10.8, 38.7, 4], [11.9, 35.0, 2], [13.5, 36.2, 4], [16.9, 34.3, 6], [20.0, 20.4, 2], [29.5, 49.2, 4], [30.5, 43.7, 2], [422.4, 602.0, 6]], "BEB_cross_section_Å²": {"10 eV": 0.289, "12 eV": 0.904, "15 eV": 2.39, "20 eV": 4.97, "30 eV": 8.66, "50 eV": 11.7, "70 eV": 12.2, "100 eV": 11.8, "200 eV": 9.3, "500 eV": 5.42, "1000 eV": 3.27}, "its_peak": {"eV": 72, "Å²": 12.2}, "BEB_rate_coefficient_for_Maxwellian_electrons_m³_per_s": {"kT = 2 eV": {"value": 4.8e-16, "with_the_methods'_highest_and_lowest_ionisation_energies": [4.8e-16, 6.2e-16]}, "kT = 3 eV": {"value": 3.3e-15, "with_the_methods'_highest_and_lowest_ionisation_energies": [3.3e-15, 3.9e-15]}, "kT = 5 eV": {"value": 1.9e-14, "with_the_methods'_highest_and_lowest_ionisation_energies": [1.9e-14, 2.1e-14]}, "kT = 10 eV": {"value": 9.1e-14, "with_the_methods'_highest_and_lowest_ionisation_energies": [9.1e-14, 9.5e-14]}}, "on_G₀W₀'s_levels": {"G₀W₀_levels_[binding_eV,kinetic_eV,electrons,make-up]": [[8.5, 38.0, 2, "77% N 2p"], [9.8, 40.1, 4, "88% N 2p"], [11.1, 33.4, 2, "51% N 2p, 27% Bi 6p"], [12.5, 36.3, 4, "70% N 2p"], [15.7, 34.8, 6, "64% N 2p, 32% H 1s"], [18.4, 21.2, 2, "54% Bi 6s, 34% N 2p"], [25.5, 50.1, 4, "62% N 2s, 29% H 1s"], [26.3, 42.5, 2, "56% N 2s, 26% H 1s"], [391.2, 601.5, 6, "100% N 1s", "DFT's"]], "BEB_cross_section_Å²": {"10 eV": 0.306, "12 eV": 1.24, "15 eV": 3.04, "20 eV": 6.05, "30 eV": 10.1, "50 eV": 13.2, "70 eV": 13.7, "100 eV": 13.2, "200 eV": 10.3, "500 eV": 5.96, "1000 eV": 3.59}, "its_peak": {"eV": 69, "Å²": 13.7}, "BEB_rate_coefficient_for_Maxwellian_electrons_m³_per_s": {"kT = 2 eV": 6.1e-16, "kT = 3 eV": 4.2e-15, "kT = 5 eV": 2.3e-14, "kT = 10 eV": 1.1e-13}, "agreement": "Its first level, at 8.55 eV, is within 1% of ωB97M-V's vertical ionisation energy. Its peak is 12% above that on Hartree–Fock's levels, and its rate at kT = 3 eV is 26% above theirs."}, "in_ωB97M-V": {"dipole_moment_D": 2.82, "mean_polarisability_Å³": 11.3}, "atoms_in_ωB97X-D3(BJ)_Å": "Bi 0.000 0.000 0.000; N 1.224 -1.563 -0.747; H 0.746 -2.162 -1.410; H 1.508 -2.137 0.041; N 0.498 -0.502 2.000; H -0.292 -0.448 2.633; H 1.197 0.162 2.321; N 1.607 1.381 -0.106; H 2.363 0.936 -0.616; H 1.366 2.235 -0.594", "run_times": ["ωB97X-D3(BJ) relaxations of a neutral species, with its vibrations, and its single points in four functionals and with spin–orbit coupling, and its ions at that structure, its Hartree–Fock orbitals and its dipole in small fields, in PySCF (10 atoms): 713 s on 4 vCPUs (AMD EPYC).", "ωB97X-D3(BJ) single points of a neutral and its cation, with the neutral's Hartree–Fock orbitals and G0W0 levels, in PySCF (10 atoms): 40 s on 4 vCPUs (AMD EPYC)."]}